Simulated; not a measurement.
{"formula": "CoCrTeO6", "space_group": "P-31c", "property": "Bader charges", "method": {"name": "r²SCAN+U (U = 2.3 eV on Co and 1 eV on Cr), with Bader's analysis of the density", "program": "our DFT code", "known_error": "In our tests on over 100 crystals, our DFT code's and VASP's mean charges of an element differed by 0.01 e in the median, and by about 0.3 e at most, in perchlorates, where our DFT code's match a calculation with all the electrons."}, "notes": ["A Bader charge is not an oxidation state: in a salt it's usually smaller, and in an alloy it also counts how the atoms share the space.", "Our own script averages the atoms' charges, and gives any maximum of the density on a bond between two like atoms of a non-metal or metalloid to those atoms.", "Electrons between the atoms, as in an electride, count as an atom's unless the density has a maximum there.", "The values leave out spin–orbit coupling.", "The remaining notes are on the crystal's structure and ground state.", "r²SCAN+U can choose the wrong magnetic order, or give one to a crystal that really has none."], "caution": "The crystal's structure or ground state is in some doubt; see the notes after the results.", "structure": {"cell": {"a": 5.023, "c": 8.816}, "sites": [["Co", "2b", 0, 0, 0], ["Cr", "2c", "1/3", "2/3", 0.25], ["Te", "2d", "2/3", "1/3", 0.25], ["O", "12i", -0.001, 0.352, 0.633]], "relaxed_in": "r²SCAN+U (U = 2.3 eV on Co and 1 eV on Cr)", "starting_structure": "a calculated one from the Alexandria database"}, "values": {"mean_charges_e": {"Co": 1.53, "Cr": 2.04, "Te": 3.41, "O": -1.16}, "mean_basin_volumes_Å3": {"Co": 9.3, "Cr": 6.9, "Te": 8.5, "O": 11.9}}, "ground_state": {"method": "r²SCAN+U", "program": "our DFT code", "energy_above_hull_meV_per_atom": 72, "magnetic_order": "ferrimagnetic"}, "notes_on_the_results": {"notes": ["The remaining notes are on the crystal's structure and ground state.", "The Co and Cr ions lie on a symmetry axis and, by a rough count from the net moment, may have their d level partly filled, and no run started from a Jahn–Teller distortion that alternates from ion to ion. So r²SCAN+U could have missed a gap that needs such a distortion, or an order of the orbitals or charges.", "The crystal comes out as a metal with its U, which suits insulators: a U favours moments, and an order of charges or orbitals that would open a gap can be missed."]}, "run_times": {"this_property": ["Our DFT code, r²SCAN+U single point with Bader charges (18 atoms, 600 k-points, spin-polarised): 38 s on 16 vCPUs (AMD EPYC)."]}}